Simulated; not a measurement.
{"reaction": "[Zr(C₂H₃O₂)₂(OH)₂(H₂O)] ⇌ [Zr(C₂H₃O₂)₂(OH)₃]⁻ + H⁺", "what": "Loss of a proton from Zr(IV) with 2 × acetate, at a net charge of 0", "ligand": {"name": "acetate", "as_a_neutral_molecule": "C₂H₄O₂", "SMILES_without_its_movable_protons,_and_with_its_donors_numbered": "[O-:1]C(C)=[O:2]"}, "about": "An equilibrium in water at 25 °C and infinite dilution, of the sort that decides what wet etches, cleans and polishes dissolve and keep in solution. A complex here has one central atom, and is given in its lowest form found, with whatever number of bound waters that has. Ions and ligands are crossed to fill series, so many of these species would really precipitate, polymerise or react further, or form too slowly to be seen, and none of that is considered.", "series": ["Loss of a proton from M(IV) with 2 × acetate, at a net charge of 0", "Loss of a proton from Zr(IV) with 2 × L, at a net charge of 0", "Loss of a proton from Zr(IV) with n × acetate, at a net charge of 0", "Loss of a proton from Zr(IV) with 2 × acetate, at a net charge of q"], "method": {"solvent": "There are two models of the water, both inside a continuum. The fuller one gives each solute 12 explicit outer waters, beyond any that are bound to its centre. The other has no outer waters. The continuum has no hydrogen bonds, and hydrates small or highly charged ions too weakly, so without outer waters a reaction that neutralises charge is often too favourable by many powers of ten.", "structures": "The learned potential OrbMol-v2, with a cheap continuum and corrections from DFT, searched the number of bound waters, the donors, the protons' places, the shape and the conformation. The lowest forms were then relaxed in B3LYP-D4 by PySCF, in C-PCM water with SMD's radii, with def2-SVP on H to F, def2-TZVP on heavier atoms (less the main groups' f functions), and diffuse functions on N, chalcogens and halogens. They were ranked by their free energy in ωB97M-V, the main method, less 8 kJ/mol for each bound water, which is our estimate of its gain from outer waters. The lowest was given outer waters, as were any close second and any likely form with one or two more bound waters, which may last only among outer ones. The lowest of those was then taken, by that method and the potential's vibrations, or by DFT's own where those were in doubt. It's used in every method. The model with no outer waters uses the form from which that cluster was begun, which needn't be its own lowest. Except under its clusters, a species is described below as it is with no outer waters.", "outer_waters": "The learned potential searched about 250 arrangements of the outer waters on that form, and B3LYP-D4 relaxed the whole of the likeliest cluster in which the solute keeps its protons and ligands. Its vibrations are from one-sided differences of DFT's forces, less the potential's estimate of their anharmonic error. A solute X has the chemical potential of X(H₂O)₁₂, less that of (H₂O)₁₂ at a twelfth of the liquid's concentration. One minimum so stands for the liquid's many arrangements. Bound waters may come off as it relaxes, which leaves more than 12 outer ones, and those further ones are subtracted at water's own chemical potential. The solute's conformation isn't searched again among the waters, so it may keep an inner hydrogen bond that they would really open. A free ligand, or an ion with only water's ligands, usually has the mean of two or three independent searches. Any CCSD(T) value with outer waters is ωB97M-V's, plus what CCSD(T) changes in the reaction without them, in which each proton is for this counted as H₃O⁺ less H₂O. There is none if a species has another form among the waters.", "free_energies": "All methods share the terms for nuclear motion: a rigid rotor with B3LYP-D4's unscaled harmonic vibrations, from differences of its forces, with Grimme's free-rotor entropy for modes under about 100 cm⁻¹. Small imaginary wavenumbers, which waters' nearly free turns often give, count as real. The terms include the spin's multiplicity and the symmetry number, which for a complex and its clusters is that of its donors on the nearest ideal polyhedron, halved if it's chiral and its ligand isn't. A linear complex has the whole molecule's, if that is larger. Other forms, conformers and orbital degeneracy aren't counted. Solutes are at 1 mol/L, and water is the pure liquid.", "stand_ins": "So it searched again, with a closed-shell element standing in for the centre, for the outer waters of [Zr(C₂H₃O₂)₂(OH)₂(H₂O)], and for the forms and outer waters of [Zr(C₂H₃O₂)₂(OH)₃]⁻. DFT relaxed both results with the real element, and the second was taken if it was clearly lower or a new form.", "energies": "Final energies are single points by PySCF, in the def2-TZVPD basis with density fitting, in SMD's continuum of water at 25 °C, with SMD18's radii for Br and I and at least 2 Å for each metal. Elements past Kr have def2's scalar-relativistic core potentials, and there is no other relativity, no spin–orbit coupling and no counterpoise correction. The second continuum is C-PCM, with 1.2 times the van der Waals radii (1.32 Å for H, and at least 2.4 Å for metals) and no surface tensions. The values in a vacuum are on the same structures. There most ions with two or more negative charges don't bind their last electrons, which only the basis holds in. CCSD(T) is a composite estimate of its basis limit in a vacuum, with ωB97M-V's solvation energy added: Hartree–Fock in quadruple zeta, MP2's correlation extrapolated from triple and quadruple zeta (both by PySCF), and Psi4's DLPNO-CCSD(T) less its local MP2 in triple zeta, with its normal cut-offs, but for a tight one on pairs and looser ones on triples. The bases are jun-cc-pV(n+d)Z for H, B to F and Al to Cl, cc-pwCVnZ for the d block, and aug-cc-pwCVnZ less its highest diffuse shell for the heavier p block, with core potentials from Cu on. The d block's outer cores and the heavier p block's d shells are correlated, and other cores are frozen. On 14 small reactions of ours, the local approximation was 0.014 eV (0.6% of their mean size) from canonical CCSD(T) on average, and at most 0.04 eV (3%), and bound every complex a little too weakly. ", "water": "With outer waters, a water molecule's chemical potential is the step from (H₂O)₁₂ to (H₂O)₁₃, by the means of about 16 searches of each. Without them, it's that of one molecule in the continuum, at 55.34 mol/L.", "protons": "With outer waters, the proton's chemical potential is calculated, as the step from (H₂O)₁₂ to H⁺(H₂O)₁₂. Without them it isn't calculated: its hydration free energy is −1112.5 kJ/mol, which Tissandier and colleagues derived from measurements (as given by Kelly, Cramer and Truhlar, J. Phys. Chem. B 111, 408).", "properties": "Charges, spins and Wiberg's bond orders are of ωB97M-V's orbitals in SMD, in intrinsic atomic orbitals that are built on the free atoms' Hartree–Fock orbitals. The frontier levels are that calculation's too, where the lowest empty one is often a diffuse state, and the dipole is about the centre of mass.", "tests": "Of 464 species that were searched again with twice the starts, 13 came out over 14 kJ/mol lower with outer waters, which is 2.5 powers of ten in a constant, and 13 as much higher. The largest fall was 25 kJ/mol. Of 925 searches of outer waters on ions that had several, 1 ended over 25 kJ/mol above their middle one, or the lower of two. Such a stray is left out, but wouldn't be noticed in a complex with a ligand, which nearly always has only one. In 189 reactions with no outer waters, ωB97M-V/def2-QZVPPD was 2.9 kJ/mol from the main method on average (4.2% of their free energies' mean size). In 189 reactions with no outer waters, ωB97M-V by Psi4 was 0.9 kJ/mol from the main method on average (1.3% of their free energies' mean size).", "runs": "The runs below include those on rival forms, whose warnings needn't apply to the forms that are used."}, "results": [{"model": "with 12 outer waters", "equation": "[Zr(C₂H₃O₂)₂(OH)₂(H₂O)] ⇌ [Zr(C₂H₃O₂)₂(OH)₃]⁻ + H⁺", "known_error": "Against 183 pKa values of complexes and oxoacids that were measured, or follow from measured constants, ωB97M-V's values with 12 outer waters were 1.6 powers of ten off on average (26% of their mean size), with a mean error of −0.3. The other methods' average misses were: PBE0-D3(BJ) 2.2, r²SCAN-D4 2.6, CCSD(T) 2.1 (on 81). Between like-charged cases that differ only in the ion or the ligand, the 1548 changes were off by 55% of their measured mean size, and 90% of the 1221 of a power of ten or more had the right sign. Within one oxidation state, the 563 changes were off by 80% of their measured mean size, and 85% of the 362 of a power of ten or more had the right sign. The check of ωB97M-V, whose marks were 2 powers of ten, 50% and 85%, was missed. For the 50 with this case's charges, the mean error was −1.0, with a standard deviation of 2.2. For the 2 with this ion, the mean error was −2.1. Too few have this ligand to give an error for those.", "scatter": "Independent searches of one solute's outer waters scatter by about 6 kJ/mol, which here is a standard deviation of about 1.4 in the value.", "pKa": {"ωB97M-V": 4.7, "PBE0-D3(BJ)": 4.2, "r²SCAN-D4": 3.5, "CCSD(T)": 5.1}, "agreement": "The 4 methods agree in sign, and span 1.6, or 34% of ωB97M-V's value. They share the structures and the model of the water, whose errors aren't in that spread."}, {"model": "with no outer waters", "equation": "[Zr(C₂H₃O₂)₂(OH)₂(H₂O)] ⇌ [Zr(C₂H₃O₂)₂(OH)₃]⁻ + H⁺", "known_error": "Against 184 pKa values of complexes and oxoacids that were measured, or follow from measured constants, ωB97M-V's values with no outer waters were 3.7 powers of ten off on average (61% of their mean size), with a mean error of −1.6. The other methods' average misses were: PBE0-D3(BJ) 3.7, r²SCAN-D4 3.6, LC-ωPBE-D3(BJ) 3.8, CCSD(T) 4.3 (on 98). Between like-charged cases that differ only in the ion or the ligand, the 1583 changes were off by 91% of their measured mean size, and 87% of the 1256 of a power of ten or more had the right sign. Within one oxidation state, the 564 changes were off by 118% of their measured mean size, and 85% of the 363 of a power of ten or more had the right sign. The check of ωB97M-V, whose marks were 2 powers of ten, 50% and 85%, was missed. For the 51 with this case's charges, the mean error was −1.4, with a standard deviation of 3.9. For the 2 with this ion, the mean error was −3.8. Too few have this ligand to give an error for those.", "pKa": {"ωB97M-V": 4.6, "PBE0-D3(BJ)": 7.3, "r²SCAN-D4": 5.8, "LC-ωPBE-D3(BJ)": 7.4, "CCSD(T)": 6.7}, "agreement": "The 5 methods agree in sign, and span 2.8, or 61% of ωB97M-V's value. They share the structures and the model of the water, whose errors aren't in that spread.", "in_another_continuum": {"ωB97M-V in C-PCM": 4.2}}], "free_energy's_parts_kJ_per_mol": {"ωB97M-V energy in a vacuum": 1360.2, "ωB97M-V SMD solvation": -175.8, "the protons' cited hydration": -1112.5, "B3LYP-D4 nuclear motion, with spin and symmetry": -45.4, "total with no outer waters": 26.5, "ωB97M-V change to the model with outer waters": 0.2, "total with 12 outer waters": 26.7}, "species": [{"species": "[Zr(C₂H₃O₂)₂(OH)₂(H₂O)]", "spin": "singlet", "coordination_number": 7, "shape": "distorted pentagonal bipyramidal", "opposite_each_other": ["H₂O and OH", "carboxyl O of C₂H₃O₂ and carboxyl O of C₂H₃O₂"], "bonds_to_the_centre": [{"donor": "carboxyl O of C₂H₃O₂", "B3LYP-D4_lengths_Å": [2.258, 2.286, 2.286, 2.286], "ωB97M-V_bond_orders": [0.37, 0.35, 0.34, 0.35]}, {"donor": "OH", "B3LYP-D4_lengths_Å": [1.97, 1.998], "ωB97M-V_bond_orders": [0.95, 0.86]}, {"donor": "H₂O", "B3LYP-D4_lengths_Å": [2.33], "ωB97M-V_bond_orders": [0.28]}], "ωB97M-V_charges_e": {"Zr": 1.75, "C₂H₃O₂, on average": -0.53, "H₂O": 0.17, "OH, on average": -0.44}, "most_positive_proton": {"on": "O", "ωB97M-V_charge_e": 0.442, "B3LYP-D4_bond_length_Å": 0.971}, "ωB97M-V_levels_eV": {"highest filled": -10.913, "lowest empty": 0.659}, "ωB97M-V_dipole_D": 6.2, "ωB97M-V_SMD_solvation_energy_kJ_per_mol": -114.7, "CCSD_T1_diagnostic": 0.017, "B3LYP-D4_zero_point_energy_kJ_per_mol": 392.1, "symmetry_number": 1, "searched": {"relaxations by the learned potential": 220, "constitutions ranked by DFT": 32, "forms that DFT began to relax": 9}, "other_forms": [{"form": "[Zr(C₂H₃O₂)₂(OH)₂(H₂O)₂]", "spin": "singlet", "shape": "octahedral", "donors": {"carboxyl O of C₂H₃O₂": 2, "OH": 2, "H₂O": 2}, "free_energy_above_it_with_no_outer_waters_kJ_per_mol": {"ωB97M-V": 12.4, "PBE0-D3(BJ)": 1.7, "r²SCAN-D4": 4.7, "LC-ωPBE-D3(BJ)": 9.4}}, {"form": "[Zr(C₂H₃O₂)₂(OH)₂(H₂O)₃]", "spin": "singlet", "shape": "pentagonal bipyramidal", "donors": {"carboxyl O of C₂H₃O₂": 2, "OH": 2, "H₂O": 3}, "free_energy_above_it_with_no_outer_waters_kJ_per_mol": {"ωB97M-V": 27.7, "PBE0-D3(BJ)": 23.2, "r²SCAN-D4": 19.2, "LC-ωPBE-D3(BJ)": 31.0}}], "B3LYP-D4_harmonic_wavenumbers_cm⁻¹": "27 51 64 68 71 85 88 97 121 145 157 163 176 180 193 223 238 259 259 278 287 307 327 477 484 501 501 571 606 609 614 702 718 971 976 1012 1013 1049 1050 1348 1348 1385 1388 1417 1418 1501 1511 1513 1518 1567 3045 3045 3133 3133 3174 3176 3747 3812 3826 3834", "B3LYP-D4_atoms_Å": "Zr 0.000 0.000 0.000; O -0.824 1.952 0.859; C -1.970 1.441 1.075; C -3.094 2.237 1.650; O -2.121 0.217 0.744; H -3.751 1.596 2.254; H -3.686 2.636 0.809; H -2.714 3.081 2.240; O -0.900 -2.002 -0.640; C 0.143 -2.348 -1.285; C 0.251 -3.689 -1.935; O 1.100 -1.507 -1.321; H -0.739 -4.051 -2.242; H 0.659 -4.391 -1.189; H 0.940 -3.652 -2.788; O -1.055 0.688 -1.961; O 1.515 1.167 -0.578; O 0.654 -0.732 1.708; H 1.528 2.116 -0.386; H -1.795 0.170 -2.317; H 1.482 -0.610 2.192; H -0.505 0.941 -2.720", "forms_compared_with_outer_waters": {"about": "Each is from its own search, and as DFT left it. Their free energies are by ωB97M-V and the learned potential's vibrations, and are unsure by about 10 kJ/mol. ", "forms": [{"form": "[Zr(C₂H₃O₂)₂(OH)₂(H₂O)]", "spin": "singlet", "shape": "pentagonal bipyramidal", "donors": {"carboxyl O of C₂H₃O₂": 4, "H₂O": 1, "OH": 2}, "free_energy_kJ_per_mol": 0}, {"form": "[Zr(C₂H₃O₂)₂(OH)₂(H₂O)₂]", "spin": "singlet", "shape": "octahedral", "donors": {"carboxyl O of C₂H₃O₂": 2, "OH": 2, "H₂O": 2}, "free_energy_kJ_per_mol": 1}, {"form": "[Zr(C₂H₃O₂)₂(OH)₂(H₂O)₃]", "spin": "singlet", "shape": "pentagonal bipyramidal", "donors": {"carboxyl O of C₂H₃O₂": 2, "OH": 2, "H₂O": 3}, "free_energy_kJ_per_mol": 12}]}, "its_clusters_with_outer_waters": [{"hydrogen_bonds_given_to_the_outer_waters": 4, "hydrogen_bonds_taken_from_them": 5, "ωB97M-V_charge_on_them_e": 0.04, "B3LYP-D4_bonds_to_the_centre_Å": {"carboxyl O of C₂H₃O₂": [2.286, 2.3, 2.306, 2.314], "OH": [1.961, 1.999], "H₂O": [2.27]}, "ωB97M-V_chemical_potential_less_that_with_no_outer_waters_kJ_per_mol": -6.7}], "the_first_cluster's_B3LYP-D4_atoms_Å": "Zr 0.000 0.000 0.000; O -1.198 1.685 1.008; C -2.108 0.894 1.422; C -3.297 1.377 2.180; O -1.963 -0.338 1.122; H -3.604 0.629 2.922; H -4.122 1.498 1.459; H -3.095 2.346 2.652; O -0.356 -2.265 -0.318; C 0.587 -2.370 -1.171; C 0.859 -3.664 -1.865; O 1.251 -1.316 -1.421; H 0.081 -3.804 -2.634; H 0.778 -4.499 -1.155; H 1.843 -3.654 -2.349; O -1.498 0.110 -1.703; O 1.052 1.499 -0.803; O 1.070 -0.479 1.572; H 0.645 2.335 -1.133; H -2.088 -0.663 -1.932; H 0.967 -1.283 2.137; H -1.180 0.526 -2.554; O -5.237 -0.435 -0.978; H -4.587 -1.005 -1.451; H -4.831 0.456 -1.032; O -2.079 -2.361 3.036; H -2.094 -1.613 2.402; H -2.741 -2.985 2.667; O -5.570 -1.484 1.497; H -6.526 -1.601 1.602; H -5.456 -1.074 0.599; O -2.258 3.975 -0.245; H -2.901 3.375 -0.685; H -1.812 3.366 0.378; O -3.713 1.907 -1.436; H -3.930 2.125 -2.356; H -2.913 1.340 -1.498; O -0.166 3.662 -2.064; H -0.477 3.040 -2.751; H -0.947 3.836 -1.488; O 2.047 0.879 -3.275; H 1.796 1.095 -2.340; H 2.138 -0.087 -3.258; O -3.214 -1.877 -2.215; H -3.018 -2.689 -1.668; H -3.305 -2.180 -3.131; O -2.543 -3.904 -0.599; H -1.718 -3.427 -0.361; H -3.104 -3.879 0.211; O -4.087 -3.736 1.686; H -4.706 -2.960 1.614; H -4.625 -4.485 1.983; O 0.613 -2.758 3.064; H -0.378 -2.730 3.050; H 0.851 -3.522 2.518; O -0.563 1.425 -3.811; H -0.880 1.270 -4.714; H 0.403 1.198 -3.807"}, {"species": "[Zr(C₂H₃O₂)₂(OH)₃]⁻", "spin": "singlet", "coordination_number": 7, "shape": "distorted pentagonal bipyramidal", "opposite_each_other": ["OH and OH", "carboxyl O of C₂H₃O₂ and carboxyl O of C₂H₃O₂"], "bonds_to_the_centre": [{"donor": "carboxyl O of C₂H₃O₂", "B3LYP-D4_lengths_Å": [2.299, 2.299, 2.333, 2.355], "ωB97M-V_bond_orders": [0.34, 0.34, 0.3, 0.29]}, {"donor": "OH", "B3LYP-D4_lengths_Å": [2.023, 2.038, 2.04], "ωB97M-V_bond_orders": [0.8, 0.76, 0.76]}], "ωB97M-V_charges_e": {"Zr": 1.69, "C₂H₃O₂, on average": -0.58, "OH, on average": -0.51}, "most_positive_proton": {"on": "O", "ωB97M-V_charge_e": 0.391, "B3LYP-D4_bond_length_Å": 0.968}, "ωB97M-V_levels_eV": {"highest filled": -10.447, "lowest empty": 0.777}, "ωB97M-V_dipole_D": 5.99, "ωB97M-V_SMD_solvation_energy_kJ_per_mol": -290.6, "CCSD_T1_diagnostic": 0.0175, "B3LYP-D4_zero_point_energy_kJ_per_mol": 361.0, "symmetry_number": 2, "searched": {"relaxations by the learned potential": 440, "constitutions ranked by DFT": 54, "forms that DFT began to relax": 18}, "other_forms": [{"form": "[Zr(C₂H₃O₂)₂(OH)₃(H₂O)]⁻", "spin": "singlet", "shape": "octahedral", "donors": {"carboxyl O of C₂H₃O₂": 2, "OH": 3, "H₂O": 1}, "free_energy_above_it_with_no_outer_waters_kJ_per_mol": {"ωB97M-V": 4.5, "PBE0-D3(BJ)": -5.2, "r²SCAN-D4": -0.9, "LC-ωPBE-D3(BJ)": 2.1}}], "B3LYP-D4_harmonic_wavenumbers_cm⁻¹": "25 28 58 63 84 102 104 122 157 168 168 186 191 210 211 221 227 272 293 303 401 408 476 480 503 508 561 566 610 612 692 706 965 969 1013 1014 1050 1052 1346 1346 1394 1395 1419 1421 1492 1496 1531 1537 3046 3046 3130 3130 3170 3171 3818 3840 3841", "B3LYP-D4_atoms_Å": "Zr 0.000 0.000 0.000; O 0.704 1.243 -1.801; C -0.095 0.674 -2.618; C -0.098 1.046 -4.068; O -0.862 -0.227 -2.156; H 0.815 0.638 -4.531; H -0.976 0.634 -4.581; H -0.064 2.140 -4.176; O -1.547 -1.710 0.480; C -1.205 -1.740 1.701; C -1.812 -2.709 2.668; O -0.297 -0.926 2.083; H -2.029 -2.205 3.621; H -2.722 -3.164 2.256; H -1.074 -3.502 2.872; O -1.622 1.209 0.249; O 1.176 -1.563 -0.577; O 1.377 1.091 1.003; H 0.909 -2.329 -1.102; H -2.514 1.061 -0.093; H 1.895 1.767 0.543", "forms_compared_with_outer_waters": {"about": "Each is from its own search, and as DFT left it. Their free energies are by ωB97M-V and the learned potential's vibrations, and are unsure by about 10 kJ/mol. ", "forms": [{"form": "[Zr(C₂H₃O₂)₂(OH)₃]⁻", "spin": "singlet", "shape": "pentagonal bipyramidal", "donors": {"carboxyl O of C₂H₃O₂": 4, "OH": 3}, "free_energy_kJ_per_mol": 0}, {"form": "[Zr(C₂H₃O₂)₂(OH)₃(H₂O)]⁻", "spin": "singlet", "shape": "octahedral", "donors": {"carboxyl O of C₂H₃O₂": 2, "OH": 3, "H₂O": 1}, "free_energy_kJ_per_mol": 1}]}, "its_clusters_with_outer_waters": [{"hydrogen_bonds_given_to_the_outer_waters": 2, "hydrogen_bonds_taken_from_them": 10, "ωB97M-V_charge_on_them_e": -0.42, "B3LYP-D4_bonds_to_the_centre_Å": {"carboxyl O of C₂H₃O₂": [2.299, 2.304, 2.363, 2.372], "OH": [1.996, 2.046, 2.058]}, "ωB97M-V_chemical_potential_less_that_with_no_outer_waters_kJ_per_mol": -13.5}], "the_first_cluster's_B3LYP-D4_atoms_Å": "Zr 0.000 0.000 0.000; O 0.881 1.050 -1.845; C 0.100 0.498 -2.688; C 0.162 0.845 -4.139; O -0.749 -0.327 -2.227; H 1.205 0.982 -4.455; H -0.336 0.080 -4.747; H -0.361 1.806 -4.278; O -1.720 -1.568 0.409; C -1.494 -1.573 1.661; C -2.342 -2.358 2.607; O -0.543 -0.834 2.079; H -1.764 -2.657 3.491; H -3.161 -1.699 2.938; H -2.781 -3.230 2.106; O -1.532 1.373 -0.048; O 1.132 -1.635 -0.483; O 1.343 1.036 1.053; H 0.811 -2.347 -1.054; H -2.205 1.351 -0.756; H 2.225 1.309 0.702; O -4.415 -0.617 0.059; H -3.587 -1.134 0.113; H -4.277 0.084 0.733; O -1.600 -3.038 -2.045; H -1.744 -2.815 -1.107; H -1.271 -2.193 -2.402; O 0.389 2.763 2.962; H -0.301 2.219 3.407; H 0.797 2.135 2.313; O -3.431 1.339 1.913; H -3.688 2.288 1.936; H -2.689 1.326 1.255; O 0.908 5.118 -0.538; H 0.192 4.667 -0.020; H 1.430 5.593 0.126; O -1.064 3.861 0.906; H -1.239 2.987 0.463; H -0.557 3.587 1.712; O -3.666 4.136 1.801; H -2.720 4.146 1.511; H -3.668 4.566 2.669; O 3.800 1.671 -0.068; H 3.445 2.300 -0.738; H 3.818 0.796 -0.522; O -1.573 1.010 3.979; H -1.101 0.269 3.553; H -2.312 1.174 3.346; O 3.629 -0.855 -1.238; H 4.258 -1.494 -0.870; H 2.733 -1.182 -0.957; O 2.478 3.291 -1.934; H 1.941 3.947 -1.431; H 1.878 2.521 -2.039; O -3.424 0.771 -2.171; H -3.867 0.250 -1.462; H -2.639 0.243 -2.407"}], "run_times": ["a search by a learned potential (OrbMol-v2, with a cheap continuum), with single points and forces by B3LYP-D4 in C-PCM water in PySCF, 2 runs (30 to 31 atoms): 597 to 776 s each on 16 vCPUs (AMD EPYC).", "relaxation of the likeliest forms by B3LYP-D4 in C-PCM water, in PySCF (31 atoms): 605 s on 16 vCPUs (AMD EPYC).", "a search by a learned potential (OrbMol-v2, with a cheap continuum), with single points by B3LYP-D4 in C-PCM water in PySCF (3 atoms): 18 s on 8 vCPUs (AMD EPYC).", "relaxation of the likeliest forms by B3LYP-D4 in C-PCM water, in PySCF (3 atoms): 17 s on 4 vCPUs (AMD EPYC).", "vibrations by B3LYP-D4 in C-PCM water, in PySCF (3 atoms): 5 s on 4 vCPUs (AMD EPYC).", "def2-TZVPD single points in PySCF, in four functionals in SMD water, and in ωB97M-V also in C-PCM and a vacuum, 7 runs (3 to 25 atoms): 11 to 1,505 s each on 4 vCPUs (AMD EPYC, Intel Xeon).", "def2-TZVPD single points in PySCF, in four functionals in SMD water, and in ωB97M-V also in C-PCM and a vacuum (28 atoms): 766 s on 8 vCPUs (Intel Xeon).", "vibrations by B3LYP-D4 in C-PCM water, in PySCF, 5 runs (21 to 28 atoms): 558 to 1,422 s each on 16 vCPUs (AMD EPYC, Intel Xeon).", "a search for forms with more bound waters by a learned potential (OrbMol-v2, with a cheap continuum), with single points by B3LYP-D4 in C-PCM water in PySCF, 2 runs (30 to 31 atoms): 165 to 185 s each on 8 vCPUs (Intel Xeon).", "a search of outer waters by a learned potential (OrbMol-v2, with a cheap continuum), 6 runs (57 to 64 atoms): 824 to 1,495 s each on 32 vCPUs (AMD EPYC, Intel Xeon).", "relaxation with outer waters by B3LYP-D4 in C-PCM water, in PySCF, 6 runs (57 to 60 atoms): 809 to 1,450 s each on 16 vCPUs (AMD EPYC, Intel Xeon).", "a search of outer waters by a learned potential (OrbMol-v2, with a cheap continuum), with a closed-shell stand-in for the centre, 6 runs (57 to 64 atoms): 1,451 to 2,323 s each on 32 vCPUs (AMD EPYC).", "def2-TZVPD single points in PySCF, in three functionals in SMD water, 6 runs (57 to 64 atoms): 1,069 to 1,894 s each on 32 vCPUs (AMD EPYC, Intel Xeon).", "relaxation with outer waters by B3LYP-D4 in C-PCM water, in PySCF, 6 runs (61 to 64 atoms): 956 to 2,121 s each on 32 vCPUs (AMD EPYC, Intel Xeon).", "vibrations with outer waters by B3LYP-D4 in C-PCM water, in PySCF, 6 runs (57 to 58 atoms): 1,847 to 3,331 s each on 32 vCPUs (AMD EPYC, Intel Xeon).", "relaxation of the likeliest forms by B3LYP-D4 in C-PCM water, in PySCF, 2 runs (24 to 27 atoms): 677 to 969 s each on 8 vCPUs (AMD EPYC).", "a search by a learned potential (OrbMol-v2, with a cheap continuum and a closed-shell stand-in for the centre), with single points and forces by B3LYP-D4 in C-PCM water in PySCF (30 atoms): 689 s on 16 vCPUs (AMD EPYC)."]}